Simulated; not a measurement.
{"formula": "Sc3Bi2Te", "space_group": "C2/m", "property": "surface energy and work function", "of": {"face": "(0 1 0)", "termination": "Sc2BiTe, with Sc2Bi2 at 2.10 Å beneath it as cut"}, "method": {"name": "r²SCAN+rVV10 on a slab", "program": "dft", "known_error": "In our r²SCAN tests, work functions were 0.2 eV too low on average and up to 0.7 (37 faces of 16 crystals), and five elements' mean surface energies within 21% of measurement; compounds' are untested."}, "notes": ["The surface stress is rough: in our test on one face of a metal, it went from 0.8 to 1.9 N/m with the mesh and the thickness.", "The cut breaks 8.0 Sc–Bi (2.97 Å) and 8.0 Sc–Te (2.99 Å) bonds per nm², for the two new faces together.", "The slab is bare and stoichiometric. A learned potential (PET-OMat) chose its cut and starting positions, from which r²SCAN+rVV10 relaxed it. A reconstruction may have been missed, and no other thickness was tried.", "The values leave out spin–orbit coupling."], "values": {"surface_energy_J_per_m2": 1.02, "work_function_eV": 3.61, "tensile_surface_stress_averaged_over_directions_N_per_m": 1.0, "outer_atoms_move_out_from_slab_middle_A": {"Bi": 0.29, "Sc": -0.29, "Te": 0.11}}, "structure": {"cell": {"a": 7.278, "b": 12.61, "c": 7.28, "beta": 109.48}, "sites": [["Sc", "4i", 0.2524, 0, 0.7517], ["Sc", "8j", 0.2502, 0.1658, 0.2478], ["Bi", "2a", 0, 0, 0], ["Bi", "2d", 0, 0.5, 0.5], ["Bi", "4g", 0, 0.3329, 0], ["Te", "4h", 0, 0.1666, 0.5]], "relaxed_in": "r²SCAN+rVV10", "starting_structure": "a calculated one from the Alexandria database", "slab": {"atoms": 24, "thickness_A": 12.6, "surface_cell": {"a": 7.28, "b": 7.28, "gamma": 70.5}}}, "ground_state": {"method": "r²SCAN+rVV10", "program": "dft", "energy_above_hull_meV_per_atom": 20, "magnetic_order": "none"}, "run_times": {"this_property": ["The learned potential PET-OMat, first guess at the structure, which DFT may not use (12 atoms): 8 s on 4 vCPUs (AMD EPYC).", "The learned potential PET-OMat, screening and relaxations of candidate slabs, 3 runs (at most 112 atoms): from 30 s (1 face) to 3.9 min (17 faces) on 16 vCPUs, summing to 4.9 min.", "r²SCAN+rVV10 relaxation in a fixed cell, 3 runs (cell with vacuum, 4 steps): from 30 s (24 atoms, 25 k-points) to 89 s (48 atoms, 16 k-points) on 16 vCPUs (AMD EPYC), summing to 2.8 min.", "r²SCAN+rVV10 single point, 4 runs: from 40 s (12 atoms, 704 k-points) to 81 s (12 atoms, 770 k-points) on 16 vCPUs (AMD EPYC), summing to 4.0 min.", "r²SCAN+rVV10 single point, 2 runs: 4 s (12 atoms, 660 k-points) and 5 s (48 atoms, 30 k-points, cell with vacuum) on one H100 GPU.", "Together these used 3.1 vCPU-hours and 9 s of an H100.", "These runs were for 3 cuts of its faces together."]}}